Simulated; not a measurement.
{"formula": "NbSeO5", "space_group": "P1", "property": "electronic permittivity and Born charges", "method": {"name": "HSE06 perturbation theory, with the ions held, on the structure from r²SCAN+rVV10", "program": "dft", "known_error": "In our tests of HSE06 on 19 crystals without moments, the electronic permittivity was typically 2% from the measured one, and at worst 35% too low."}, "notes": ["The indices and the reflectance, at normal incidence, hold well below the gap and above the vibrations, and the polarisability is by Clausius and Mossotti's relation. A single permittivity is a mean over directions, and the single index and the reflectance follow from the mean electronic permittivity. The principal indices are listed lowest first, and the birefringence is their spread.", "Tensors have x along a and y in the plane of a and b, and a Born tensor is that of the atom at its site's listed position, with a row for each direction of the field. An element's sites are numbered in the structure's order.", "The structure's stability wasn't tested in HSE06.", "The remaining notes are on the crystal's structure and ground state.", "In a wide-gap oxide of Ti, V, Nb, Ta, Mo or W, the gap in r²SCAN+rVV10 is typically 0 to 15% below the measured edge of absorption, by our tests."], "structure": {"cell": {"a": 5.156, "b": 5.6, "c": 7.374, "alpha": 72.08, "beta": 69.9, "gamma": 84.29}, "sites": [["Nb", "1a", 0, 0, 0], ["Nb", "1a", 0.05, 0.9428, 0.5009], ["Se", "1a", 0.4379, 0.5808, 0.204], ["Se", "1a", 0.6074, 0.3734, 0.7203], ["O", "1a", -0.0115, 0.8737, 0.7832], ["O", "1a", 0.2018, 0.6299, 0.4163], ["O", "1a", 0.3163, 0.7763, 0.018], ["O", "1a", 0.2765, 0.2961, 0.8083], ["O", "1a", 0.3558, 0.1004, 0.4144], ["O", "1a", 0.6402, 0.674, 0.6306], ["O", "1a", 0.7037, 0.7552, 0.1838], ["O", "1a", 0.721, 0.2718, 0.9185], ["O", "1a", 0.7626, 0.239, 0.5423], ["O", "1a", 0.9804, 0.0767, 0.23]], "relaxed_in": "r²SCAN+rVV10", "starting_structure": "a calculated one from the Alexandria database"}, "values": {"electronic_permittivity": 3.89, "refractive_index": 1.97, "principal_refractive_indices": [1.816, 1.958, 2.13], "birefringence": 0.314, "reflectance_below_the_gap": 0.107, "electronic_polarisability_Å3_per_formula_unit": 11.1, "electronic_permittivity_tensor": [[3.9, 0.19, 0.21], [0.19, 3.39, 0.26], [0.21, 0.26, 4.38]], "born_charges_e": [{"site": "Nb1", "mean": 7.27, "tensor": [[8.02, 1.1, -0.58], [0.38, 5.41, 0.67], [2.11, 0.96, 8.38]]}, {"site": "Nb2", "mean": 5.92, "tensor": [[4.52, -0.37, 1.29], [0.85, 4.88, 1.47], [0.03, 1.54, 8.35]]}, {"site": "Se1", "mean": 3.72, "tensor": [[4.27, 0.43, 0.38], [-0.15, 3.11, -0.11], [-0.54, -0.52, 3.79]]}, {"site": "Se2", "mean": 4.12, "tensor": [[4.38, 0.12, -0.03], [0.09, 3.91, -0.33], [-0.35, -0.18, 4.07]]}, {"site": "O1", "mean": -3.06, "tensor": [[-1.44, -0.62, -1.27], [-0.52, -1.79, -1.55], [-1.57, -2.13, -5.95]]}, {"site": "O2", "mean": -1.92, "tensor": [[-1.1, 0.65, 0.39], [0.4, -2.25, -0.68], [0.74, -1.69, -2.4]]}, {"site": "O3", "mean": -2.16, "tensor": [[-3.21, 1.83, -1.01], [0.95, -1.61, 0.23], [-1.24, 1.01, -1.67]]}, {"site": "O4", "mean": -2.01, "tensor": [[-2.83, -1.08, 1.23], [-0.65, -1.44, 0.6], [1.03, 0.76, -1.76]]}, {"site": "O5", "mean": -1.55, "tensor": [[-1.73, -0.51, 0.32], [-0.76, -1.53, 0.45], [0.61, 0.53, -1.4]]}, {"site": "O6", "mean": -1.51, "tensor": [[-1.36, -0.39, 0.24], [-0.51, -1.91, 0.5], [0.34, 0.42, -1.25]]}, {"site": "O7", "mean": -2.25, "tensor": [[-3.74, -2.35, 1.51], [-0.83, -1.44, 0.55], [1.1, 0.89, -1.57]]}, {"site": "O8", "mean": -2.04, "tensor": [[-2.55, 0.92, -0.97], [0.77, -1.65, 0.34], [-1.04, 0.46, -1.93]]}, {"site": "O9", "mean": -1.71, "tensor": [[-1.37, 0.75, 0.22], [0.63, -2.18, -0.57], [0.49, -0.89, -1.58]]}, {"site": "O10", "mean": -2.81, "tensor": [[-1.85, -0.49, -1.73], [-0.64, -1.5, -1.57], [-1.73, -1.16, -5.08]]}]}, "ground_state": {"method": "r²SCAN+rVV10", "program": "dft", "energy_above_hull_meV_per_atom": 56, "magnetic_order": "none"}, "run_times": {"this_property": ["HSE06 single point (14 atoms, 12 k-points): 11 s on 16 vCPUs (Intel Xeon).", "HSE06 DFPT permittivity and Born charges with their ground state (14 atoms, 12 k-points, further k-points of its own for the field's response): 52 s on 16 vCPUs (Intel Xeon).", "Together these used 17 vCPU-minutes."]}}